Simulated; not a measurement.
{"formula": "BaSr3O4", "space_group": "Cmmm", "property": "point defect", "of": {"defect": "La on Ba's site"}, "method": {"name": "HSE06 supercell at one k-point, with the atoms held where r²SCAN left them after a search in PBEsol, and corrected for its size", "program": "VASP 6.6.1, with our DFT code for the band gap and the permittivities, and pydefect 0.10.1 for the correction"}, "notes": ["Charges from +1 to −1 were calculated, in a supercell of 48 atoms whose images lie 9.8 Å apart. There, at one mean-value k-point, away from Γ, VASP relaxed nine defect structures with PBEsol, and then, with r²SCAN, the best at each charge that the defect held. A relaxation stops, often at its first step in the second functional, once it is predicted to gain under 4 meV more in the first or 8 meV in the second, and that gain is counted. One that runs out of steps may have up to 50 meV left. The size correction (after Kumagai and Oba) uses a static permittivity of 23 to 25 by axis.", "Only the nearest neighbours are listed, so longer bonds may be left out.", "The remaining notes are on the crystal's structure and ground state.", "The gap in r²SCAN is typically 20 to 30% too narrow, by our tests."], "caution": "Some of these results are doubtful; see the notes after them.", "structure": {"cell": {"a": 7.45, "b": 10.521, "c": 3.715}, "sites": [["Ba", "2a", 0, 0, 0], ["Sr", "2b", 0.5, 0, 0], ["Sr", "4f", 0.25, 0.25, 0.5], ["O", "4h", 0.261, 0, 0.5], ["O", "4i", 0, 0.255, 0]], "relaxed_in": "r²SCAN", "starting_structure": "a calculated one from the Alexandria database"}, "values": {"host_band_gap_eV": 4.17, "stable_charges": [1, 0], "transition_levels": [{"charges": "+1/0", "above_valence_band_eV": 4.16, "below_conduction_band_eV": 0.01, "kind": "shallow donor"}]}, "ground_state": {"method": "r²SCAN", "program": "our DFT code", "energy_above_hull_meV_per_atom": 26, "magnetic_order": "none"}, "notes_on_the_results": {"notes": ["VASP then ran HSE06 on two of the defect's structures and on the perfect cell, with the atoms held. Those are the states that were stable in r²SCAN or might become so, with any other spin that lay lowest in PBEsol but that neither of the two could hold, and the hybrid hasn't tested any other charge. The valence-band top is the perfect cell's highest level, moved by r²SCAN's step from its k-point to the true top, and the gap of 4.2 eV is HSE06's by our DFT code.", "As the Fermi level rises through the gap, the defect's charge goes from +1 to 0. (+1/0) is shallow: no deeper state of its electron was found, and a hydrogen-like model with a calculated band mass of 0.52 free-electron masses binds it by roughly 0.012 eV. No negative state was found to be stable in the gap.", "Counting from the valence-band top, the study from r²SCAN's energies, in the same gap, has (+1/0) shallow, about 0.012 eV from the conduction-band bottom by a hydrogen-like model.", "At a charge of +1, it has 6 O at 2.46 to 2.51 Å, where Ba had 6 O at 2.69 Å.", "In HSE06 some of the charge is in a band at a charge of 0, so that state is left out.", "Where La has a partly filled d or f shell, its levels are less sure, since its structures and spins come from semilocal functionals, and a hybrid too can misplace such a shell. At a charge of −1 the extra electrons spread widely from each of the search's usual starting structures that settled in PBEsol, whose conduction band lies too low. So three distorted starting structures were relaxed again at a k-point where that band lies 0.64 eV higher. None gave a settled structure with those electrons localised in the gap. A DX centre isn't ruled out.", "These further numbers aren't settled. A state at a charge of 0 isn't counted, since some of the charge is in a band. If it is counted, then by HSE06's own states, at +1 and 0, (+1/0) lies 0.17 eV inside the conduction band. The energy of so spread an electron depends on the cell. At its one k-point, the perfect crystal's lowest empty level lies 0.37 eV above the conduction-band bottom, and the electron gains up to 0.15 eV by exchange with itself.", "A shallow level's depth isn't the hybrid's own, since the model takes its mass and permittivity from the study in r²SCAN. HSE06 often makes so wide a gap too narrow, by a few tenths of an eV or, in the widest, by over 2 eV, so levels may lie further from one edge or both than is given, and one just inside the true gap may be missed.", "The remaining notes are on the crystal's structure and ground state.", "Learned potentials relaxed some other structures of this formula and put them higher, and DFT didn't calculate them, so one may still be lower."], "on_the_method": {"known_error": "Twenty donors' levels were 0.13 eV from measured ones on average, but the eight deeper than 0.1 eV were 0.3 off and the worst 1.2."}}, "run_times": {"this_property": ["Our DFT code, r²SCAN single point (8 atoms, 54 k-points): 6 s on 4 vCPUs (AMD EPYC).", "Our DFT code, HSE06 single point with band energies (8 atoms, 45 k-points, bands at 3 k-points): 23 s on 16 vCPUs (AMD EPYC).", "Our DFT code, r²SCAN single point with band energies (8 atoms, 128 k-points, bands at 4 k-points): 5 s on 4 vCPUs (AMD EPYC).", "Our DFT code, r²SCAN DFPT Γ-point phonons, permittivity and Born charges with their ground state (8 atoms, 54 k-points, further k-points of its own for the field's response): 15 s on 16 vCPUs (AMD EPYC).", "pydefect, finite-size charge corrections, 9 runs: 2 to 3 s each on 4 vCPUs, summing to 19 s.", "Its runs, timed or not, include those on the perfect crystal, and the semilocal search for the defect's structures."]}}